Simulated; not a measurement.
{"formula": "Pr2Zn5Sn", "space_group": "Cmcm", "property": "relaxed structure and formation energy", "method": {"name": "r²SCAN", "program": "our DFT code", "known_error": "On compounds of trivalent lanthanides with 4f in the core in our tests, it missed measured volumes by 1.5% and five formation enthalpies by 0.1 eV per atom on average. Its competing phases and elements may have used one too. Put on one zero, their energies agreed within 0.13 meV per atom in nine of ten, but about one magnetic run in fifty ended in another state."}, "notes": ["A learned potential took the relaxation's first steps, and DFT finished it. No distortion of lower symmetry was looked for, except any that an order of spins or orbitals brings, so the crystal may be unstable against one.", "The values with spin–orbit coupling rest on a further run, with no atom moved. All the others leave it out. The coupling's change in the states at the Fermi level is from a coarse mesh of k-points, which in our tests left it up to 0.06 per eV per atom off.", "The hull is built from a list of measured and predicted phases of these elements, in the same method. Most of those were relaxed by a learned potential and then loosely by DFT, which in a few left the potential's cell as it was.", "The states at the Fermi level are averaged over about 0.1 eV.", "A label such as Pr1 counts that element's sites, in the structure's order.", "The formation energy is relative to double hcp Pr, hcp Zn and grey Sn.", "Our list of phases has no other structure of this formula, so none was compared.", "Pr is calculated as trivalent, with its 4f electrons held in the core, so their moment and levels are left out. Its PAW file is pslibrary's, regenerated with an added f projector that was set by agreement with VASP.", "Holding 4f in the core leaves false steps in formation energy from one lanthanide to the next. The energy above the hull mostly cancels these steps. r²SCAN puts grey tin, the reference for Sn, about 0.1 eV per atom too far below white tin, the metal (against the real difference in Mehl et al., arXiv:2010.07168). So a metal's formation energy can be about 0.1 eV too high for each Sn atom, as our fit to measured intermetallics also finds, with a wide scatter. That changes its energy above the hull only where elemental Sn is a competing phase. A frozen 4f shell overstates the lanthanides' contraction. In our r²SCAN tests against measured cells, insulators' volumes were typically 2% too large with Pr or Nd and 1 to 2% too small with Dy to Tm, against 0.5% too large with Y, La or Lu.", "Its values with spin–orbit coupling are our DFT code's without it, plus the changes that VASP finds in r²SCAN, since our DFT code can't add it with our PAW files that hold 4f electrons in the core."], "values": {"formation_energy_eV_per_atom": -0.511, "energy_above_hull_meV_per_atom": 0, "band_gap_eV": 0.0, "states_at_fermi_level_per_eV_per_atom": 0.41, "unenhanced_sommerfeld_coefficient_mJ_per_K2_per_mol_of_atoms": 0.98, "density_g_per_cm3": 7.22, "volume_Å3_per_atom": 20.91, "magnetic_order_without_4f_moments": "none", "formation_energy_with_spin_orbit_eV_per_atom": -0.509, "band_gap_with_spin_orbit_eV": 0.0, "states_at_fermi_level_with_spin_orbit_per_eV_per_atom": 0.41, "dimensions_of_bonding": 3, "is_polar": false, "nearest_neighbours_Å": {"Zn–Zn": 2.54, "Zn–Sn": 2.66, "Pr–Zn": 3.14}, "neighbours": {"Pr1": "10 Zn (2 at 3.22, 4 at 3.43 and 4 at 3.62 Å) and 4 Sn at 3.31 Å", "Pr2": "13 Zn at 3.14 to 3.30 Å and 2 Sn at 3.35 Å", "Zn1": "6 Zn (2 at 2.54 and 4 at 2.89 Å), 1 Sn at 2.66 Å and 5 Pr (1 at 3.14 and 4 at 3.62 Å)", "Zn2": "6 Zn (3 at 2.54, 1 at 2.76 and 2 at 2.89 Å) and 4 Pr (2 at 3.14, 1 at 3.22 and 1 at 3.27 Å)", "Zn3": "4 Zn (3 at 2.54 and 1 at 2.76 Å), 1 Sn at 2.71 Å and 5 Pr (2 at 3.19, 1 at 3.30 and 2 at 3.43 Å)", "Sn": "3 Zn (1 at 2.66 and 2 at 2.71 Å) and 6 Pr (4 at 3.31 and 2 at 3.35 Å)"}, "lowest_mixture_of_other_formulas": [{"formula": "PrZn4", "space_group": "Cmcm", "share_of_atoms": 0.625, "formation_energy_eV_per_atom": -0.371, "structure_is_by_analogy": true}, {"formula": "PrZnSn", "space_group": "P6_3/mmc", "share_of_atoms": 0.375, "formation_energy_eV_per_atom": -0.741, "structure_is_from": "the Materials Project"}], "energy_above_that_mixture_meV_per_atom": -1}, "measured": ["Measured at 200 K: a = 4.476 Å, b = 16.564 Å and c = 9.075 Å (Suen and Bobev, Inorganic Chemistry, 2013; COD 4335664). The relaxed volume is 0.6% smaller. In the measured cell, the relaxed fractional coordinates put every atom within 0.03 Å of its measured place.", "Measured: volume 21.02 Å³/atom (200 K, diffraction)."], "structure": {"cell": {"a": 4.463, "b": 16.576, "c": 9.043}, "sites": [["Pr", "4a", 0, 0, 0], ["Pr", "4c", 0, 0.2059, 0.25], ["Zn", "4c", 0, 0.3952, 0.25], ["Zn", "8f", 0, 0.1851, 0.6093], ["Zn", "8f", 0, 0.3434, 0.5145], ["Sn", "4c", 0, 0.5555, 0.25]], "relaxed_in": "r²SCAN", "before_relaxation": {"source": "a measured one from the Crystallography Open Database", "space_group": "Cmcm", "cell": {"a": 4.476, "b": 16.564, "c": 9.075}, "sites": [["Pr", "4a", 0, 0, 0], ["Pr", "4c", 0, 0.205, 0.25], ["Zn", "4c", 0, 0.3957, 0.25], ["Zn", "8f", 0, 0.1857, 0.6086], ["Zn", "8f", 0, 0.3438, 0.5167], ["Sn", "4c", 0, 0.5554, 0.25]]}}, "notes_on_the_results": {"notes": ["The relaxed crystal is itself among the listed phases, one from the Materials Project, and the Materials Project or the COD lists a sample in its space group.", "No lower state came from starting with parallel or opposed spins."]}, "run_times": {"relaxation_and_ground_state": ["The learned potential PET-OMat, first guess at the structure, which DFT may not use (16 atoms): 14 s on 4 vCPUs (AMD EPYC).", "Our DFT code, r²SCAN single point, 3 runs (16 atoms): from 19 s (144 k-points, light settings) to 30 s (45 k-points, spin-polarised) on 4 vCPUs (AMD EPYC), summing to 69 s.", "Our DFT code, r²SCAN single point, 9 runs: from 11 s (16 atoms, 120 k-points, spin-polarised, light settings) to 38 s (32 atoms, 72 k-points, spin-polarised, light settings) on 16 vCPUs (AMD EPYC), summing to 3.2 min.", "Our DFT code, r²SCAN relaxation (16 atoms, 108 k-points, 5 steps): 25 s on 16 vCPUs (AMD EPYC).", "Our DFT code, r²SCAN single point with band energies (16 atoms, 144 k-points, bands at 142 k-points): 25 s on 16 vCPUs (AMD EPYC)."]}}